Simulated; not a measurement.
{"series": "Ions by the loss of OH from WOₙ(OH)2, in the gas", "what_changes": "the number of O ligands, n", "about": "These values are gathered from the members' own records, and the series may have further members that aren't given here. A pair of members is compared in the methods that have both. The methods disagree on it if two put it in opposite orders, each by more than any stated margin, and it's otherwise too close to tell if one is within that margin. Signs are counted likewise. A percentage is null where the mean size is within the margin. Agreement between methods doesn't show that they're right.", "quantities": [{"quantity": "the threshold at 0 K of dissociative attachment, with the electron on what is lost, in eV", "methods_and_checks": ["A threshold is the least energy that an electron has to bring for the parts at rest, with no barrier or resonance calculated, and a negative one means that the step gives out energy. Single points in PySCF, in a triple-zeta basis with diffuse functions (quadruple zeta for CCSD(T)), on ωB97X-D3(BJ) structures, with a shared spin–orbit shift and, unless the value is vertical, zero-point energy. A member may never have been made. Each ion has the lowest form that any start reached. Other isomers weren't searched for, and may lie lower. Thresholds of attachment aren't checked against measurements."], "members": [{"member": "e⁻ + W(OH)2 → W(OH) + OH⁻", "note": "The methods disagree on the spin of W(OH)2: the singlet is lower in r²SCAN-D4, by up to 0.12 eV. The relaxed W(OH)2 is taken as the triplet in every method. The methods disagree on the spin of W(OH): the sextet is lower in PBE0-D3(BJ) and r²SCAN-D4, by up to 0.45 eV. The relaxed W(OH) is taken as the quartet in every method.", "ωB97M-V": 3.73, "PBE0-D3(BJ)": 3.72, "r²SCAN-D4": 3.71, "B2GP-PLYP-D3(BJ)": 3.78, "CCSD(T)": 3.57}, {"member": "e⁻ + WO(OH)2 → WO(OH) + OH⁻", "ωB97M-V": 3.66, "PBE0-D3(BJ)": 3.5, "r²SCAN-D4": 3.57, "B2GP-PLYP-D3(BJ)": 3.67, "CCSD(T)": 3.53}, {"member": "e⁻ + WO2(OH)2 → WO2(OH) + OH⁻", "ωB97M-V": 3.37, "PBE0-D3(BJ)": 3.47, "r²SCAN-D4": 3.53, "B2GP-PLYP-D3(BJ)": 3.44, "CCSD(T)": 3.31}], "agreement": {"margin": 0.05, "all methods": {"on_each_member's_sign": {"agree": 3, "disagree": 0}, "on_each_pair's_order": {"agree": 1, "disagree": 0, "too_close_to_tell": 2}}, "PBE0-D3(BJ) against ωB97M-V": {"on_each_member's_sign": {"agree": 3, "disagree": 0}, "on_each_pair's_order": {"agree": 2, "disagree": 0, "too_close_to_tell": 1}, "mean_difference": -0.0233, "mean_absolute_difference_as_percent_of_the_mean_size": 2.5, "mean_absolute_difference_in_changes_between_members_as_percent_of_their_mean_size": 72.2}, "r²SCAN-D4 against ωB97M-V": {"on_each_member's_sign": {"agree": 3, "disagree": 0}, "on_each_pair's_order": {"agree": 2, "disagree": 0, "too_close_to_tell": 1}, "mean_difference": 0.0167, "mean_absolute_difference_as_percent_of_the_mean_size": 2.5, "mean_absolute_difference_in_changes_between_members_as_percent_of_their_mean_size": 69.4}, "B2GP-PLYP-D3(BJ) against ωB97M-V": {"on_each_member's_sign": {"agree": 3, "disagree": 0}, "on_each_pair's_order": {"agree": 3, "disagree": 0}, "mean_difference": 0.0433, "mean_absolute_difference_as_percent_of_the_mean_size": 1.2, "mean_absolute_difference_in_changes_between_members_as_percent_of_their_mean_size": 16.7}, "CCSD(T) against ωB97M-V": {"on_each_member's_sign": {"agree": 3, "disagree": 0}, "on_each_pair's_order": {"agree": 2, "disagree": 0, "too_close_to_tell": 1}, "mean_difference": -0.117, "mean_absolute_difference_as_percent_of_the_mean_size": 3.3, "mean_absolute_difference_in_changes_between_members_as_percent_of_their_mean_size": 27.8}}}, {"quantity": "the threshold at 0 K of dissociative ionisation, in eV", "methods_and_checks": ["A threshold is the least energy that an electron has to bring for the parts at rest, with no barrier or resonance calculated, and a negative one means that the step gives out energy. Single points in PySCF, in a triple-zeta basis with diffuse functions (quadruple zeta for CCSD(T)), on ωB97X-D3(BJ) structures, with a shared spin–orbit shift and, unless the value is vertical, zero-point energy. A member may never have been made. Each ion has the lowest form that any start reached. Other isomers weren't searched for, and may lie lower. The check that follows covers only the members that are marked as within it. On 16 measured thresholds of dissociative ionisation (of halomethanes, three hydrides and three carbonyls), ωB97M-V is off by a mean of 0.25 eV (2.1%), which passes the limit of 3% that was set beforehand, as do its trends."], "members": [{"member": "e⁻ + W(OH)2 → W(OH)⁺ + OH + 2 e⁻", "note": "The methods disagree on the spin of W(OH)2: the singlet is lower in r²SCAN-D4, by up to 0.12 eV. The relaxed W(OH)2 is taken as the triplet in every method.", "ωB97M-V": 12.94, "PBE0-D3(BJ)": 12.45, "r²SCAN-D4": 12.35, "B2GP-PLYP-D3(BJ)": 12.86, "CCSD(T)": 12.78}, {"member": "e⁻ + WO(OH)2 → WO(OH)⁺ + OH + 2 e⁻", "ωB97M-V": 13.45, "PBE0-D3(BJ)": 13.18, "r²SCAN-D4": 13.2, "B2GP-PLYP-D3(BJ)": 13.36, "CCSD(T)": 13.41}, {"member": "e⁻ + WO2(OH)2 → WO2(OH)⁺ + OH + 2 e⁻", "ωB97M-V": 14.29, "PBE0-D3(BJ)": 14.16, "r²SCAN-D4": 14.19, "B2GP-PLYP-D3(BJ)": 14.09, "CCSD(T)": 14.15}], "agreement": {"margin": 0.05, "all methods": {"on_each_member's_sign": {"agree": 3, "disagree": 0}, "on_each_pair's_order": {"agree": 3, "disagree": 0}}, "PBE0-D3(BJ) against ωB97M-V": {"on_each_member's_sign": {"agree": 3, "disagree": 0}, "on_each_pair's_order": {"agree": 3, "disagree": 0}, "mean_difference": -0.297, "mean_absolute_difference_as_percent_of_the_mean_size": 2.2, "mean_absolute_difference_in_changes_between_members_as_percent_of_their_mean_size": 26.7}, "r²SCAN-D4 against ωB97M-V": {"on_each_member's_sign": {"agree": 3, "disagree": 0}, "on_each_pair's_order": {"agree": 3, "disagree": 0}, "mean_difference": -0.313, "mean_absolute_difference_as_percent_of_the_mean_size": 2.3, "mean_absolute_difference_in_changes_between_members_as_percent_of_their_mean_size": 36.3}, "B2GP-PLYP-D3(BJ) against ωB97M-V": {"on_each_member's_sign": {"agree": 3, "disagree": 0}, "on_each_pair's_order": {"agree": 3, "disagree": 0}, "mean_difference": -0.123, "mean_absolute_difference_as_percent_of_the_mean_size": 0.9, "mean_absolute_difference_in_changes_between_members_as_percent_of_their_mean_size": 8.9}, "CCSD(T) against ωB97M-V": {"on_each_member's_sign": {"agree": 3, "disagree": 0}, "on_each_pair's_order": {"agree": 3, "disagree": 0}, "mean_difference": -0.113, "mean_absolute_difference_as_percent_of_the_mean_size": 0.8, "mean_absolute_difference_in_changes_between_members_as_percent_of_their_mean_size": 8.9}}}, {"quantity": "the threshold at 0 K of dissociative attachment, with the electron on what remains, in eV", "methods_and_checks": ["A threshold is the least energy that an electron has to bring for the parts at rest, with no barrier or resonance calculated, and a negative one means that the step gives out energy. Single points in PySCF, in a triple-zeta basis with diffuse functions (quadruple zeta for CCSD(T)), on ωB97X-D3(BJ) structures, with a shared spin–orbit shift and, unless the value is vertical, zero-point energy. A member may never have been made. Each ion has the lowest form that any start reached. Other isomers weren't searched for, and may lie lower. Thresholds of attachment aren't checked against measurements."], "members": [{"member": "e⁻ + W(OH)2 → W(OH)⁻ + OH", "note": "The methods disagree on the spin of W(OH)2: the singlet is lower in r²SCAN-D4, by up to 0.12 eV. The relaxed W(OH)2 is taken as the triplet in every method.", "ωB97M-V": 4.61, "PBE0-D3(BJ)": 4.37, "r²SCAN-D4": 4.31, "B2GP-PLYP-D3(BJ)": 4.73, "CCSD(T)": 4.44}, {"member": "e⁻ + WO(OH)2 → WO(OH)⁻ + OH", "note": "The methods disagree on the spin of WO(OH)⁻: the singlet is lower in r²SCAN-D4, by up to 0.05 eV. The relaxed WO(OH)⁻ is taken as the triplet in every method.", "ωB97M-V": 3.82, "PBE0-D3(BJ)": 3.83, "r²SCAN-D4": 4.07, "B2GP-PLYP-D3(BJ)": 3.98, "CCSD(T)": 3.83}, {"member": "e⁻ + WO2(OH)2 → WO2(OH)⁻ + OH", "ωB97M-V": 2.87, "PBE0-D3(BJ)": 3.01, "r²SCAN-D4": 3.2, "B2GP-PLYP-D3(BJ)": 3.07, "CCSD(T)": 2.87}], "agreement": {"margin": 0.05, "all methods": {"on_each_member's_sign": {"agree": 3, "disagree": 0}, "on_each_pair's_order": {"agree": 3, "disagree": 0}}, "PBE0-D3(BJ) against ωB97M-V": {"on_each_member's_sign": {"agree": 3, "disagree": 0}, "on_each_pair's_order": {"agree": 3, "disagree": 0}, "mean_difference": -0.03, "mean_absolute_difference_as_percent_of_the_mean_size": 3.5, "mean_absolute_difference_in_changes_between_members_as_percent_of_their_mean_size": 21.8}, "r²SCAN-D4 against ωB97M-V": {"on_each_member's_sign": {"agree": 3, "disagree": 0}, "on_each_pair's_order": {"agree": 3, "disagree": 0}, "mean_difference": 0.0933, "mean_absolute_difference_as_percent_of_the_mean_size": 7.8, "mean_absolute_difference_in_changes_between_members_as_percent_of_their_mean_size": 36.2}, "B2GP-PLYP-D3(BJ) against ωB97M-V": {"on_each_member's_sign": {"agree": 3, "disagree": 0}, "on_each_pair's_order": {"agree": 3, "disagree": 0}, "mean_difference": 0.16, "mean_absolute_difference_as_percent_of_the_mean_size": 4.2, "mean_absolute_difference_in_changes_between_members_as_percent_of_their_mean_size": 4.6}, "CCSD(T) against ωB97M-V": {"on_each_member's_sign": {"agree": 3, "disagree": 0}, "on_each_pair's_order": {"agree": 3, "disagree": 0}, "mean_difference": -0.0533, "mean_absolute_difference_as_percent_of_the_mean_size": 1.6, "mean_absolute_difference_in_changes_between_members_as_percent_of_their_mean_size": 10.3}}}]}